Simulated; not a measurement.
{"formula": "Co3Cr3Sb2O16", "space_group": "P1", "property": "refractive index and optical absorption", "method": {"name": "r²SCAN+U by independent particles, moved to HSE06's gap, without excitons, local fields, phonons or spin–orbit coupling", "program": "dft", "known_error": "We have no test on magnets, and in our tests on 54 other crystals with direct gaps over 1.2 eV, it missed the refractive index measured below the gap by 3% on average."}, "notes": ["The onsets share the error of HSE06's gap. In our tests on 44 magnetic insulators of 3d metals, HSE06 missed the measured gap, mostly an edge of absorption, by 0.7 eV on average, and was usually too wide.", "Coordinates of k are in the reciprocal axes of the conventional cell.", "The remaining notes are on the crystal's structure and ground state.", "In our tests on oxides, the gap in r²SCAN with a U missed measured ones by 0.5 eV on average, and was about as often too wide as too narrow.", "r²SCAN+U can choose the wrong magnetic order, or give one to a crystal that really has none."], "caution": "Some of these results are doubtful; see the notes after them.", "values": {"refractive_index_at_long_wavelengths": 2.43, "electronic_permittivity": 5.88, "refractive_index_at_589_nm": 2.76, "refractive_index_at_589_nm_by_polarisation": {"at 19° from c": 2.43, "at 53° from a": 2.71, "at 25° from b": 3.11}, "birefringence_at_long_wavelengths": 0.374, "birefringence_at_589_nm": 0.678, "abbe_number": null, "onset_of_direct_absorption_at_1_per_μm_eV": 2.19, "onset_above_band_gap_eV": 0.12, "onset_of_direct_absorption_at_10_per_μm_eV": 2.54, "direct_absorption_at_589_nm_per_μm": 0, "efficiency_of_an_ideal_solar_cell_0.5_μm_thick_by_direct_absorption_percent": 17.3}, "structure": {"cell": {"a": 5.689, "b": 5.705, "c": 9.13, "alpha": 88.79, "beta": 88.94, "gamma": 60.29}, "sites": [["Co", "1a", 0, 0, 0], ["Co", "1a", 0.0047, 0.5064, -0.0016], ["Co", "1a", 0.8257, 0.3345, 0.4947], ["Cr", "1a", 0.33, 0.831, 0.4883], ["Cr", "1a", 0.3397, 0.3334, 0.5098], ["Cr", "1a", 0.5018, -0.0024, 0.992], ["Sb", "1a", 0.5234, 0.4953, 0.7756], ["Sb", "1a", 0.8434, 0.8192, 0.2722], ["O", "1a", 0.0054, -0.007, 0.3892], ["O", "1a", 0.0098, 0.4858, 0.3833], ["O", "1a", 0.1387, 0.6844, 0.1183], ["O", "1a", 0.1604, 0.1644, 0.0951], ["O", "1a", 0.1636, 0.1686, 0.5883], ["O", "1a", 0.2131, 0.6452, 0.6272], ["O", "1a", 0.3483, 0.3283, 0.8931], ["O", "1a", 0.3431, 0.8382, 0.8877], ["O", "1a", 0.4962, 0.4918, 0.3898], ["O", "1a", 0.5063, 0.9904, 0.3894], ["O", "1a", 0.653, 0.6467, 0.6141], ["O", "1a", 0.6536, 0.1985, 0.626], ["O", "1a", 0.6865, 0.6885, 0.1177], ["O", "1a", 0.6947, 0.1285, 0.1199], ["O", "1a", 0.8527, 0.836, 0.8943], ["O", "1a", 0.8593, 0.329, 0.8833]], "relaxed_in": "r²SCAN+U (U = 2.3 eV on Co and 1 eV on Cr)", "starting_structure": "a calculated one from the Materials Project"}, "ground_state": {"method": "r²SCAN+U", "program": "dft", "energy_above_hull_meV_per_atom": 167, "magnetic_order": "ferromagnetic", "kind_of_order_is_decided_in_this_method": false}, "notes_on_the_results": {"notes": ["Every transition is moved up by 1.48 eV, which makes the least direct gap 2.19 eV, as in HSE06. The band gap in HSE06 is 2.08 eV, and without phonons nothing is absorbed between the two.", "The transition across r²SCAN+U's least direct gap, at the zone-boundary point k = (0, 0.5, 0), is weak: its Kane energy 2|p|²/m is 0.04 eV, as a mean over polarisations. No transition at that point up to 3.0 eV higher has a mean Kane energy of 1 eV.", "The polarisations' onsets lie close together: their spread, from where one reaches 1 per μm to where all do, is 0.03 eV.", "Up to 9 eV, the mean ε₂, smoothed by 0.1 eV, has peaks of 3.5 at 2.8 eV and 6.1 at 6.2 eV.", "The mean index rises by 0.4296 from 656 to 486 nm, for an Abbe number of 4.1, which doesn't count, since the crystal absorbs at or near those wavelengths.", "Sunlight (AM1.5G) offers 12.9 mA/cm² above the band gap of 2.08 eV, of which a film 500 nm thick on a mirror, with no reflection at its front, absorbs 10.6 by direct transitions. With only the radiative loss of a perfect absorber with that gap, a film's efficiency would be 17.3%. That is as uncertain as the absorption near the edge.", "The shift exceeds the gap that it corrects, so the strength of the absorption near the edge is uncertain. Where that absorption is strong, the index is uncertain too, even at long wavelengths. In a magnet one shift for all transitions is crude, and those within an ion's own shell, which colour many such crystals, are missing. If p, d or f levels of Sb form a band edge, spin–orbit coupling mixes them, which can brighten a weak or forbidden transition, though not one that parity forbids.", "The remaining notes are on the crystal's structure and ground state.", "The magnetic order is undecided, since the lowest states are too close to rank with confidence."]}, "run_times": {"this_property": ["HSE06 single point with band energies, with its SCF unconverged, 2 runs (24 atoms, 32 k-points, bands at 7 k-points, spin-polarised): 2.9 to 6.2 min each on 16 vCPUs (AMD EPYC).", "PBEsol+U single point, 2 runs (24 atoms, 12 k-points, spin-polarised): 21 to 31 s each on 4 vCPUs.", "PBEsol+U search for the lowest filling of the orbitals (24 atoms, 12 k-points, spin-polarised, light settings): 8.8 min on 4 vCPUs (Intel Xeon).", "HSE06 single point with band energies (24 atoms, 32 k-points, bands at 7 k-points, spin-polarised): 2.5 min on 16 vCPUs (AMD EPYC).", "r²SCAN+U single point with independent-particle optics (24 atoms, 168 k-points, 204 bands, k·p interpolation between the k-points, spin-polarised): 3.1 min on 16 vCPUs (AMD EPYC).", "r²SCAN+U single point with independent-particle optics (24 atoms, 168 k-points, 1 k-point for the optics, 60 empty bands, spin-polarised): 8.1 min on 16 vCPUs (AMD EPYC).", "Together these used 6.7 vCPU-hours."]}}